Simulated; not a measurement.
{"formula": "RuSb2", "space_group": "Pnnm", "property": "the band gap in LAK, TASK, mTASK or HLE17, semilocal stand-ins for a hybrid", "method": {"name": "a meta-GGA made for gaps, starting from the crystal as relaxed in r²SCAN", "program": "VASP 6.6.1", "settings": {"functional": "TASK"}, "run_in": "TASK", "in_general": "Each meta-GGA is self-consistent on the ground state's structure and magnetic order, without spin–orbit coupling. In our tests against measured gaps, mean errors for s–p semiconductors and wide-gap insulators were: TASK +0.1 and −0.5 eV, mTASK +0.4 and +0.5, LAK −0.2 and −2.4, HLE17 −0.3 and −1.7, and r²SCAN −0.6 and −2.5. All were low for oxides with empty d shells, and TASK averaged −0.7 in oxides and fluorides. VASP gives the levels, and our own scripts find the band edges. Any check in GPAW calls Libxc through a wrapper of our own for LAK and HLE17, and makes some of its PAW files afresh."}, "structure": {"cell": {"a": 5.979, "b": 6.714, "c": 3.214}, "sites": [["Ru", "2a", 0, 0, 0], ["Sb", "4g", 0.1825, 0.3588, 0]], "relaxed_in": "r²SCAN", "starting_structure": "a measured one from the Crystallography Open Database"}, "values": {"band_gap_in_TASK_in_eV": 0.22, "excess_of_the_least_direct_gap_over_the_band_gap_in_TASK_in_eV": 0.47}, "notes_on_the_results": {"notes": ["Band gap in TASK, by VASP, on the structure that r²SCAN gave: 0.22 eV, indirect, from the zone-boundary point k = (0.5, 0.5, 0.5) to a point near k = (0, 0, 0.28). The least direct gap is 0.69 eV, at a point near k = (0, 0.3, 0.27). Here k is in the reciprocal axes of the conventional cell.", "Band gap in r²SCAN itself, by our DFT code in the ground state: 0.15 eV, indirect, from the zone-boundary point k = (0.5, 0.5, 0.5) to a point near k = (0, 0, 0.28)."]}, "run_times": {"this_calculation": ["VASP, TASK ground state and band-edge search (6 atoms, 160 k-points): 1.8 min on 16 vCPUs (Intel Xeon)."]}}